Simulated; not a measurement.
{"series": "Knocking atoms off chlorinated α-Al₂O₃(0001), with 5.1 terminal Cl and 5.1 bridging OH per nm², along the normal", "what_changes": "the kicked atoms", "about": "These values are gathered from the members' own records, and the series may have further members that aren't given here. A pair of members is compared in the methods that have both. The methods disagree on it if two put it in opposite orders, each by more than any stated margin, and it's otherwise too close to tell if one is within that margin. Signs are counted likewise. A percentage is null where the mean size is within the margin. Agreement between methods doesn't show that they're right.", "quantities": [{"quantity": "the least kick that takes it off, in eV", "methods_and_checks": ["Molecular dynamics in r²SCAN in VASP, on few k-points, with each threshold found to within 3%. Where surfaces are compared, each has one site, chosen for its few bonds to the host, and beside a foreign atom if any is. It needn't be the easiest site. A group's atoms all get the same velocity, and the threshold for a recoil of just one of them could be quite different. A sample was searched again in other functionals. Three thresholds in r²SCAN were checked against electron-beam damage. A threshold's largest part is the energy to free an atom, which was checked by 24 elements' cohesive energies, without zero-point or spin–orbit terms. In r²SCAN those are a mean of 0.36 eV (6%) off, and the differences between elements 0.51 eV (25%), of which 94% have the right sign. The three thresholds meet the marks that were set beforehand, and those differences miss theirs, of 20%. Neither check has a surface of this sort, so it's unchecked."], "members": [{"member": "AlCl from atom 147, with 3 bonds to O", "note": "A weaker kick tears the group apart, so this doesn't show how strongly its leading atom is held. Its own record lists doubts.", "r²SCAN": 20.1}, {"member": "Cl from atom 161, with 1 bond to Al", "r²SCAN": 6.32}, {"member": "OH from atom 144, with 3 bonds to Al", "r²SCAN": 10.4}]}, {"quantity": "the frozen removal energy, in eV", "methods_and_checks": ["In VASP, on few k-points. The energy to take the kicked atoms far away with every atom frozen, theirs and the slab's, as single points on the r²SCAN structure. The slab and the free atoms are each neutral, and each the lowest that a few starting spins led to. The other methods start from r²SCAN's electronic states, and only rVV10 has long-range dispersion. Nothing relaxes, so it's more than a desorption energy. It can't be measured."], "members": [{"member": "AlCl from atom 147, with 3 bonds to O", "note": "Its own record lists doubts.", "r²SCAN": 10.96, "r²SCAN+rVV10": 11.25, "PBEsol": 10.71, "RPBE": 9.44, "HSE06": 10.68}, {"member": "Cl from atom 161, with 1 bond to Al", "r²SCAN": 5.39, "r²SCAN+rVV10": 5.5, "PBEsol": 5.51, "RPBE": 5.07, "HSE06": 5.33}, {"member": "OH from atom 144, with 3 bonds to Al", "r²SCAN": 7.0, "r²SCAN+rVV10": 7.14, "PBEsol": 7.1, "RPBE": 6.06, "HSE06": 6.76}], "agreement": {"margin": 0.1, "all methods": {"on_each_member's_sign": {"agree": 3, "disagree": 0}, "on_each_pair's_order": {"agree": 3, "disagree": 0}}, "r²SCAN+rVV10 against r²SCAN": {"on_each_member's_sign": {"agree": 3, "disagree": 0}, "on_each_pair's_order": {"agree": 3, "disagree": 0}, "mean_difference": 0.18, "mean_absolute_difference_as_percent_of_the_mean_size": 2.3, "mean_absolute_difference_in_changes_between_members_as_percent_of_their_mean_size": 3.2}, "PBEsol against r²SCAN": {"on_each_member's_sign": {"agree": 3, "disagree": 0}, "on_each_pair's_order": {"agree": 3, "disagree": 0}, "mean_difference": -0.01, "mean_absolute_difference_as_percent_of_the_mean_size": 2.0, "mean_absolute_difference_in_changes_between_members_as_percent_of_their_mean_size": 6.6}, "RPBE against r²SCAN": {"on_each_member's_sign": {"agree": 3, "disagree": 0}, "on_each_pair's_order": {"agree": 3, "disagree": 0}, "mean_difference": -0.927, "mean_absolute_difference_as_percent_of_the_mean_size": 11.9, "mean_absolute_difference_in_changes_between_members_as_percent_of_their_mean_size": 21.5}, "HSE06 against r²SCAN": {"on_each_member's_sign": {"agree": 3, "disagree": 0}, "on_each_pair's_order": {"agree": 3, "disagree": 0}, "mean_difference": -0.193, "mean_absolute_difference_as_percent_of_the_mean_size": 2.5, "mean_absolute_difference_in_changes_between_members_as_percent_of_their_mean_size": 3.9}}}]}